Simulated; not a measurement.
{"formula": "UHf2S6", "space_group": "C2/m", "property": "one free layer's structure and bands, and the energy to peel it off the crystal", "method": {"name": "r²SCAN+rVV10", "program": "dft", "known_error": "Layers with moments or a Hubbard U are all but untested against measurement, and in our tests of r²SCAN+rVV10 on others its exfoliation energies lay within the wide scatter of measurements for three crystals and 35% under the one measurement for a fourth, and of gapless layers only graphene has been compared, whose work function it put 0.3 eV too low."}, "notes": ["The layer's values leave out spin–orbit coupling.", "The free layer keeps the order of spins that it has within the crystal, and no other was tried.", "r²SCAN can give a metal moments that the real one lacks, so the layer's may be false, and so may the bands that it has with them.", "With f moments and little or no gap, the free layer can settle with other f orbitals filled than the crystal has, which isn't checked directly, and which probably made an exfoliation energy about 75% too large in one test.", "The shortest contact between the crystal's layers is S–S.", "The layer was relaxed with about 14 Å of vacuum between its images, keeping its symmetry, and wasn't tested for distortions or unstable vibrations. Its cell is converged to about 0.3% by its stress, with any steps made between relaxations in fixed cells.", "The space group and the ground state are the bulk crystal's, as are the sizes of the errors in the later notes, though their warnings about the method hold for the layer too.", "The remaining notes are on the crystal's structure and ground state.", "A partly filled 5f shell has several states in r²SCAN, and a calculation can end in one that is up to 0.1 eV per atom above the lowest, with another gap and another ranking of the magnetic orders.", "The ground state's moments on uranium are the spins alone, without the orbital moments that spin–orbit coupling brings. The real moments on uranium, and their order, may be quite different, or they may vanish.", "r²SCAN puts the filled 5f levels of uranium too high and the empty ones too low, which can close a gap, and then makes its magnetic order unreliable.", "r²SCAN+rVV10 can give a metal moments that are too large, or that the real one lacks, and can choose the wrong order."], "caution": "Some of these results are doubtful; see the notes after them.", "structure": {"free_layer": {"layer_group_in_its_standard_setting": "c2/m11", "cell": {"a": 3.757, "b": 9.988, "gamma": 100.84}, "columns": ["element", "x", "y", "height_Å", "moment_within_its_sphere_μB"], "atoms": [["U", 0.0, 0.0, 0.0, 1.85], ["Hf", 0.6708, 0.3417, -0.007, 0.01], ["Hf", 0.3291, 0.6583, 0.007, 0.01], ["S", 0.5635, 0.1271, -1.437, -0.06], ["S", 0.2231, 0.4461, -1.423, 0.0], ["S", 0.8823, 0.7645, -1.398, -0.03], ["S", 0.1177, 0.2355, 1.398, -0.03], ["S", 0.7769, 0.5539, 1.423, 0.0], ["S", 0.4365, 0.8729, 1.437, -0.06]], "relaxed_in": "r²SCAN+rVV10"}, "bulk_crystal": {"cell": {"a": 16.04, "b": 3.757, "c": 7.372, "beta": 100.94}, "sites": [["U", "2a", 0, 0, 0], ["Hf", "4i", 0.3294, 0, 0.6578], ["S", "4i", 0.1707, 0, 0.1058], ["S", "4i", 0.1691, 0, 0.5792], ["S", "4i", 0.4905, 0, 0.7393]], "relaxed_in": "r²SCAN+rVV10", "starting_structure": "a calculated one from the Alexandria database"}}, "values": {"exfoliation_energy_meV_per_Å2": 16.0, "exfoliation_energy_meV_per_atom": 65, "exfoliation_energy_from_a_better_stacking_meV_per_Å2": 17.0, "layer_band_gap_eV": 0.0, "layer_states_at_fermi_level_per_eV_per_atom": 0.28, "layer_band_overlap_eV": 0.5, "layer_gap_of_one_spin_eV": 2.24, "layer_work_function_eV": 5.34, "layer_magnetic_order": "ferromagnetic", "layer_net_moment_μB_per_formula_unit": 2.0, "layer_thickness_between_outermost_nuclei_Å": 2.87, "layer_strain_when_freed_percent": 0.0, "layer_spacing_in_the_crystal_Å": 5.92, "shortest_contact_between_layers_Å": 3.6}, "ground_state": {"method": "r²SCAN+rVV10", "program": "dft", "energy_above_hull_meV_per_atom": 66, "magnetic_order": "ferromagnetic", "kind_of_order_is_decided_in_this_method": false}, "notes_on_the_results": {"notes": ["By an estimate from runs of rigid layers, the crystal would gain 1.0 meV/Å² by sliding its layers to another stacking.", "The layer's bands overlap only slightly, and the method makes gaps too narrow, so the real layer may have one.", "The layer is a half-metal, whose Fermi level lies in the gap of one spin.", "The remaining notes are on the crystal's structure and ground state.", "The magnetic order is undecided, since the lowest states are too close to rank with confidence."]}, "run_times": {"this_property": ["r²SCAN+rVV10 single point, 12 runs (9 atoms, spin-polarised): from 27 s (90 k-points, cell with vacuum) to 3.4 min (990 k-points) on 16 vCPUs, summing to 19 min.", "r²SCAN+rVV10 relaxation in a fixed cell, 3 runs (9 atoms, 90 k-points, spin-polarised, cell with vacuum, 4 steps): 57 to 61 s each on 16 vCPUs (Intel Xeon), summing to 2.9 min.", "r²SCAN+rVV10 single point with band energies, 3 runs (9 atoms, 90 k-points, spin-polarised, cell with vacuum): from 54 s (bands at 123 k-points) to 60 s (bands at 32 k-points) on 16 vCPUs (Intel Xeon), summing to 2.9 min.", "Together these used 6.6 vCPU-hours."]}}